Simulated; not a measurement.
{"formula": "CaPdSi3", "space_group": "I4mm", "property": "Bader charges", "method": {"name": "r²SCAN, with Bader's analysis of the density", "program": "our DFT code", "known_error": "In our tests on over 100 crystals, our DFT code's and VASP's mean charges of an element differed by 0.01 e in the median, and by about 0.3 e at most, in perchlorates, where our DFT code's match a calculation with all the electrons."}, "notes": ["Sites are numbered by element in the order of the structure's list, and are given only where an element's atoms differ by 0.05 e or more.", "A Bader charge is not an oxidation state: in a salt it's usually smaller, and in an alloy it also counts how the atoms share the space.", "Our own script averages the atoms' charges, and gives any maximum of the density on a bond between two like atoms of a non-metal or metalloid to those atoms.", "Electrons between the atoms, as in an electride, count as an atom's unless the density has a maximum there."], "structure": {"cell": {"a": 4.197, "c": 9.989}, "sites": [["Ca", "2a", 0, 0, 0], ["Pd", "2a", 0, 0, 0.3622], ["Si", "2a", 0, 0, 0.6029], ["Si", "4b", 0, 0.5, 0.2419]], "relaxed_in": "r²SCAN", "starting_structure": "a calculated one from the Alexandria database"}, "values": {"mean_charges_e": {"Ca": 1.41, "Pd": -1.26, "Si": -0.05}, "charges_of_unlike_sites_e": {"Si1": -0.33, "Si2": 0.09}, "mean_basin_volumes_Å3": {"Ca": 13.3, "Pd": 22.2, "Si": 17.5}}, "ground_state": {"method": "r²SCAN", "program": "our DFT code", "energy_above_hull_meV_per_atom": 45, "magnetic_order": "none"}, "run_times": {"this_property": ["Our DFT code, r²SCAN single point with Bader charges (5 atoms, 972 k-points): 13 s on 4 vCPUs (AMD EPYC)."]}}